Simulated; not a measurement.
{"formula": "(O2)AuF6", "space_group": "P-1", "property": "Bader charges", "method": {"name": "r²SCAN+rVV10, with Bader's analysis of the density", "program": "our DFT code", "known_error": "In our tests on over 100 crystals, our DFT code's and VASP's mean charges of an element differed by 0.01 e in the median, and by about 0.3 e at most, in perchlorates, where our DFT code's match a calculation with all the electrons."}, "notes": ["A Bader charge is not an oxidation state: in a salt it's usually smaller, and in an alloy it also counts how the atoms share the space.", "Our own script averages the atoms' charges, and gives any maximum of the density on a bond between two like atoms of a non-metal or metalloid to those atoms.", "The values leave out spin–orbit coupling.", "The remaining notes are on the crystal's structure and ground state.", "r²SCAN+rVV10 can choose the wrong magnetic order, or give one to a crystal that really has none."], "caution": "The crystal's structure or ground state is in some doubt; see the notes after the results.", "values": {"mean_charges_e": {"Au": 2.23, "O": 0.32, "F": -0.48}, "mean_basin_volumes_Å3": {"Au": 11.2, "O": 10.6, "F": 13.5}}, "structure": {"cell": {"a": 4.805, "b": 4.874, "c": 5.054, "alpha": 87.35, "beta": 79.67, "gamma": 76.44}, "sites": [["Au", "1a", 0, 0, 0], ["O", "2i", 0.3986, 0.491, 0.4614], ["F", "2i", 0.0601, 0.3057, 0.1867], ["F", "2i", 0.2128, 0.0976, 0.6669], ["F", "2i", 0.3528, 0.7671, 0.0817]], "relaxed_in": "r²SCAN+rVV10", "starting_structure": "a calculated one from the Materials Project"}, "ground_state": {"method": "r²SCAN+rVV10", "program": "our DFT code", "energy_above_hull_meV_per_atom": 5, "magnetic_order": "ferromagnetic", "kind_of_order_is_decided_in_this_method": false}, "notes_on_the_results": {"notes": ["The remaining notes are on the crystal's structure and ground state.", "Started from a learned potential's guess instead, DFT relaxes the crystal into another form, with space group P-1 and 12.65 Å³ per atom, which is 5 meV per atom lower.", "The crystal lies 5 meV per atom above another structure of this formula, one from the Materials Project in space group P-1 too, with much the same sites.", "The magnetic order is undecided, since the lowest states are too close to rank with confidence.", "The gap depends on the order: in r²SCAN+rVV10 and on the same k-points, another state, with opposed spins and no net moment, has a gap that is 0.06 eV wider.", "In r²SCAN+rVV10, a gap as narrow as this crystal's is often half the real one, or less."]}, "run_times": {"this_property": ["Our DFT code, r²SCAN+rVV10 single point with Bader charges (9 atoms, 384 k-points, spin-polarised): 30 s on 16 vCPUs (AMD EPYC)."]}}